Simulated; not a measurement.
{"formula": "CoNiB2", "space_group": "Amm2", "property": "optical response and colour of a metal", "method": {"name": "r²SCAN", "program": "dft", "known_error": "In our tests on 21 metals, its reflectance near 633 nm missed the measured one by 4 percentage points in the median, but by 19 to 28 in copper, TiN and AuAl₂, and in an earlier test by 38 in VN."}, "notes": ["The spectrum is that of independent particles, without local fields or spin–orbit coupling. The free electrons' damping isn't calculated, but taken as 0.1 eV. The transitions between bands are smeared by 0.1 eV, and their lifetimes, which would smooth peaks and dips, are left out.", "A reflectance is a flat surface's at normal incidence, and the colour is that of its mirror reflection in daylight. They and ε are means over polarisations. The film is free-standing and has that mean ε, and the sunlight is AM1.5G. The sphere is far smaller than the wavelength, and a value for a range is a mean over photon energy.", "These are the figures of the magnetic order that is given, and can change much with that order. The plasma energy and colour can be far off if the moments are false.", "The lowest plasmon is taken as the first energy at which ε₁ rises through zero with an ε₂ under 2, or under 5 if that zero is sharp. The strongest peak of energy loss can lie far higher. Over 8 eV ε₁ often grazes zero, so the plasmon can be many eV wide, and another zero could have counted. Its energy hasn't been tested against measurement.", "The remaining notes are on the crystal's structure and ground state.", "r²SCAN puts the magnetic metals Cr, Fe and Co too low in energy beside many of their compounds, so one that has been made can seem unstable, most of all where that element is among its competing phases.", "r²SCAN can give a metal moments that are too large, or that the real one lacks, and can choose the wrong order."], "structure": {"cell": {"a": 2.976, "b": 2.909, "c": 7.207}, "sites": [["Co", "2a", 0, 0, 0], ["Ni", "2b", 0.5, 0, 0.2866], ["B", "2a", 0, 0, 0.7109], ["B", "2b", 0.5, 0, 0.5708]], "relaxed_in": "r²SCAN", "starting_structure": "a calculated one from the Open Quantum Materials Database"}, "values": {"unscreened_plasma_energy_of_free_electrons_eV": 3.16, "polarisation_of_plasmon_and_onset": "none, as they are those of the mean ε", "lowest_plasmon_eV": 10.22, "interband_onset_eV": null, "reflectance_percent": {"450 nm": 48, "550 nm": 55, "633 nm": 54, "650 nm": 54}, "permittivity_at_633_nm": {"ε1": 5.1, "ε2": 24}, "interband_ε2": {"0.5 eV": 69, "0.75 eV": 37, "1 eV": 22, "1.25 eV": 20, "1.5 eV": 23, "2 eV": 24, "3 eV": 12, "5 eV": 9.4}, "colour_CIELAB": {"L*": 79, "a*": -4, "b*": 6, "C*": 7}, "sunlight_absorbed_by_an_opaque_piece_percent": 46, "daylight_through_a_10_nm_film_percent": 19, "width_of_hyperbolic_range_eV": 0.0, "absorption_of_a_small_sphere_in_water_um2_per_um3": {"400 to 700 nm": 15, "700 to 1350 nm": 5.1}, "mean_interband_ε2_from_800_to_2500_nm": 29}, "ground_state": {"method": "r²SCAN", "program": "dft", "energy_above_hull_meV_per_atom": 18, "magnetic_order": "antiferromagnetic"}, "notes_on_the_results": {"notes": ["The free electrons' plasma energy is 3.16 eV (3.1 along a, 3.2 along b and 3.2 along c). The mean ε₁ first rises through zero at 1.03 eV, but with an ε₂ of 22 that is too damped to count as a plasmon. The lowest zero that is sharp, or has little loss, is the plasmon at 10.22 eV.", "Up to 8 eV, the mean ε₂ of the transitions between bands has local peaks of 26 at 1.8 eV and 9.4 at 7.2 eV. It is already over 1 at 0.3 eV, the lowest energy that is looked at, so no onset is given. A clear window, in which it stays under 1 just above the plasmon, is looked for only where the plasmon lies under 5 eV.", "At 633 nm, by axis, ε is 6.0 + 19i along a, 9.8 + 31i along b and −0.55 + 23i along c. Depending on the polarisation, it reflects 48% along a, 57% along b and 56% along c, a contrast of 8 points by the unrounded values.", "The absorption of a small sphere of it in water has no strong, clear peak between 0.5 and 5 eV, but rises to 44 μm² per μm³ by 5 eV. The sphere's plasmon needs ε₁ near −3.5 and a small ε₂.", "From 5.40 eV to 7.23 eV, ε₁ is negative for one polarisation and positive for another, and that is the widest of several such stretches. But to count as hyperbolic it has to be larger in size than ε₂ in both, and no such range is 0.05 eV wide. Within that stretch it comes nearest at 6.48 eV, where ε is 3.0 + 7.4i along a, 1.1 + 6.5i along b and −1.9 + 6.7i along c."]}, "run_times": {"this_property": ["r²SCAN single point with independent-particle optics (8 atoms, 3,645 k-points, 86 bands, k·p interpolation between the k-points, spin-polarised): 2.8 min on 16 vCPUs (AMD EPYC)."]}}